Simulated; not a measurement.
{"material": "amorphous Ta₇₃Si₂₇ oxide", "nominal_atomic_percent": {"O": 70.28, "Si": 8.02, "Ta": 21.69}, "how_its_cells_were_made": "The learned potential PET-MAD-S 1.6 cooled 6 melts of about 101 atoms (starting temperature 4300 to 4500 K) at 96 to 99 K/ps, with its pressure corrected to DFT's, to 45% of their starting temperature, and then to 300 K in a few ps. VASP, in r²SCAN+rVV10 without spin, then relaxed each glass's atoms and volume at 0 K. Springs kept the hot anions from pairing. So fast a quench leaves more disorder than a real glass has, and the composition may really crystallise or unmix.", "cell": "Number 1 of 6. One cell's values scatter about the glass's.", "atoms_in_the_cell": {"O": 71, "Si": 8, "Ta": 22}, "structure": {"method": "A learned potential's quench, last relaxed in r²SCAN+rVV10 by our DFT code.", "cubic_cell_side_angstrom": 11.375, "positions_angstrom": {"O": [[2.43, 8.32, 8.59], [2.65, 2.28, 7.92], [6.44, 0.44, 8.04], [8.21, 4.75, 7.28], [0.1, 8.04, 9.18], [7.57, 8.95, 1.45], [10.6, 11.29, 4.46], [4.56, 11.02, 6.24], [10.63, 2.84, 4.34], [2.8, 5.15, 0.44], [9.97, 7.08, 2.96], [3.65, 2.1, 1.44], [4.5, 2.41, 9.88], [3.2, 6.17, 7.69], [3.52, 2.02, 5.19], [9.85, 10.01, 7.17], [7.65, 3.62, 5.06], [6.85, 6.86, 3.83], [9.9, 7.71, 5.7], [4.79, 9.32, 9.66], [10.94, 10.71, 10.54], [8.55, 2.11, 2.81], [8.59, 7.39, 8.02], [5.62, 2.72, 6.29], [9.84, 4.44, 2.22], [1.04, 7.16, 6.09], [0.58, 9.47, 1.7], [3.0, 9.09, 4.68], [5.26, 4.83, 10.88], [10.38, 5.55, 10.98], [4.46, 10.93, 0.64], [7.27, 4.38, 2.58], [1.91, 0.41, 6.1], [6.86, 3.07, 8.84], [8.58, 9.14, 3.94], [1.59, 2.91, 3.02], [3.69, 0.15, 8.89], [4.66, 8.73, 7.21], [9.83, 8.51, 0.14], [8.31, 10.66, 11.02], [9.26, 0.53, 8.9], [4.27, 11.26, 3.39], [6.42, 1.86, 0.57], [9.63, 5.37, 4.97], [8.15, 10.82, 5.61], [0.67, 5.06, 4.28], [0.7, 3.72, 0.52], [7.85, 3.93, 11.13], [4.82, 4.42, 4.43], [1.4, 5.49, 9.37], [6.75, 11.35, 2.18], [0.07, 8.94, 4.21], [2.07, 9.72, 10.85], [7.52, 8.24, 10.3], [8.51, 1.68, 6.83], [1.31, 3.07, 5.79], [6.08, 6.97, 8.6], [9.37, 1.49, 11.37], [9.53, 11.0, 2.0], [5.52, 2.15, 3.5], [1.75, 10.9, 3.47], [4.89, 6.0, 1.77], [3.35, 8.65, 1.75], [0.54, 0.97, 1.54], [7.06, 9.51, 8.05], [2.13, 1.73, 10.59], [7.98, 6.51, 1.19], [10.95, 5.78, 7.66], [1.44, 7.08, 3.2], [1.0, 7.28, 0.3], [4.11, 7.25, 10.8]], "Si": [[4.24, 5.83, 0.27], [4.91, 2.81, 4.83], [0.78, 3.46, 4.3], [8.32, 9.06, 0.03], [2.32, 1.97, 6.37], [7.3, 8.02, 8.72], [9.6, 0.2, 10.41], [3.17, 1.63, 9.35]], "Ta": [[5.07, 10.53, 8.01], [1.77, 2.32, 1.11], [8.23, 0.91, 1.49], [3.2, 10.94, 4.92], [9.81, 9.76, 5.3], [8.24, 11.17, 7.44], [11.3, 10.98, 2.71], [0.22, 8.88, 10.81], [4.21, 7.52, 8.53], [9.07, 3.72, 3.85], [0.97, 5.49, 11.13], [8.96, 5.05, 0.69], [9.39, 6.15, 6.85], [5.91, 5.36, 3.2], [3.77, 9.35, 11.35], [8.23, 7.76, 2.78], [6.11, 3.17, 10.53], [11.3, 6.82, 4.43], [7.36, 3.08, 6.97], [1.34, 6.89, 7.92], [1.97, 8.83, 3.03], [5.08, 0.9, 2.03]]}}, "density": {"method": "The volume that VASP's r²SCAN+rVV10 gave after the learned potential's quench.", "known_error": "It was 4% from the measured density (root mean square) in 45 oxide glasses and dense films.", "g_per_cm3": 6.03}, "thermal_conductivity": {"method": "Calculated by the harmonic theory of Allen and Feldman, in r²SCAN+rVV10 without spin, by our plane-wave PAW DFT code. That relaxed the cell's atoms again at its volume, to 0.003 eV/Å, and found its force constants by perturbation theory, at 500 eV and Γ. They were interpolated to 4×4×4 wavevectors, with the long-ranged forces of the Born charges. A mode's diffusivity sums its couplings to the others by the heat flux, and we gave that sum's delta function a Gaussian's standard deviation of 1.2 meV, which is four spacings of the lower half of the modes. The modes have Bose–Einstein statistics, and the structure is frozen at every temperature. Anharmonicity, the long free paths of sound waves, any electrons' heat and a film's interfaces are left out.", "known_error": "It usually reads low, and it failed its check on films. For about 55 bulk oxide glasses at room temperature, it gave a median 0.8 of the measured value, and 0.65 to 1.1 for eight in ten. About a quarter of those were measured as diffusivities, which we multiplied by our own heat capacities. For 19 oxide and nitride films the median was 0.8 too, but that range was 0.5 to 1.6, and it predicted the changes between one laboratory's films no better than assuming none. In–Zn and In–Ga–Zn oxides read 0.45 to 0.75, and no oxide of Hf or Zr could be checked. Other temperatures are nearly unchecked, and the cold values can be much lower still, as Si₃N₄'s was at 100 K.", "cautions": ["Some of these results are doubtful; see the notes after them."], "at_300_k_w_per_m_k": 0.591, "along_x_y_and_z_at_300_k_w_per_m_k": [0.582, 0.546, 0.646], "by_temperature_w_per_m_k": {"100 K": 0.322, "150 K": 0.423, "200 K": 0.495, "250 K": 0.549, "300 K": 0.591, "400 K": 0.65, "500 K": 0.685, "600 K": 0.708}, "notes_on_the_results": {"cautions": ["In this cell, some interpolated modes away from Γ are imaginary, and are left out."]}}, "dielectric_response": {"method": "Perturbation theory in r²SCAN+rVV10 by our DFT code, on a shifted 2×2×2 mesh, with the ions' part from the harmonic modes at Γ. One soft mode can dominate that part in a cell.", "known_error": "These weren't themselves checked against measurements. In 356 oxide cells both constants were a median 2% above those of a method in VASP, whose static constant erred by about 25% against measured oxides. That one was 1.6 to 1.8 times too high for five of nine films with much La or Zr, and only 0.4 to 0.6 of the four highest measured constants, those of Nb₂O₅, SrTa₂O₆, LaLuO₃ and a bismuth borate.", "electronic_dielectric_constant": 3.56, "static_dielectric_constant": 12.7, "mean_born_charges_e": {"O": -2.23, "Si": 3.86, "Ta": 5.79}}, "run_times": ["r²SCAN+rVV10 relaxation, perturbation theory with a field and Allen–Feldman sums in our DFT code (101 atoms): 557 s on 16 vCPUs (AMD EPYC)."]}